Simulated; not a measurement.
{"formula": "Sc6RhAl2", "space_group": "P-62m", "property": "optical response and colour of a metal", "method": {"name": "r²SCAN", "program": "dft", "known_error": "In our tests on 21 metals, its reflectance near 633 nm missed the measured one by 4 percentage points in the median, but by 19 to 28 in copper, TiN and AuAl₂, and in an earlier test by 38 in VN."}, "notes": ["The spectrum is that of independent particles, without local fields or spin–orbit coupling. The free electrons' damping isn't calculated, but taken as 0.1 eV. The transitions between bands are smeared by 0.1 eV, and their lifetimes, which would smooth peaks and dips, are left out.", "A reflectance is a flat surface's at normal incidence, and the colour is that of its mirror reflection in daylight. They and ε are means over polarisations. The film is free-standing and has that mean ε, and the sunlight is AM1.5G. The sphere is far smaller than the wavelength, and a value for a range is a mean over photon energy. The dip is the lowest clear local minimum from 390 to 750 nm, and its place is only rough.", "These are the figures of the magnetic order that is given, and can change much with that order. The plasma energy and colour can be far off if the moments are false.", "The lowest plasmon is taken as the first energy at which ε₁ rises through zero with an ε₂ under 2, or under 5 if that zero is sharp. The strongest peak of energy loss can lie far higher. Over 8 eV ε₁ often grazes zero, so the plasmon can be many eV wide, and another zero could have counted. Its energy hasn't been tested against measurement.", "The remaining notes are on the crystal's structure and ground state.", "r²SCAN can give a metal moments that are too large, or that the real one lacks, and can choose the wrong order."], "structure": {"cell": {"a": 8.018, "c": 3.465}, "sites": [["Sc", "3f", 0.3969, 0, 0], ["Sc", "3g", 0.7499, 0, 0.5], ["Rh", "1a", 0, 0, 0], ["Al", "2d", "1/3", "2/3", 0.5]], "relaxed_in": "r²SCAN", "starting_structure": "a calculated one from the Alexandria database"}, "values": {"unscreened_plasma_energy_of_free_electrons_eV": 2.68, "least_unscreened_plasma_energy_over_polarisations_eV": 1.74, "polarisation_of_plasmon_and_onset": "along c", "lowest_plasmon_eV": 13.36, "interband_onset_eV": null, "reflectance_percent": {"450 nm": 41, "550 nm": 45, "633 nm": 50, "650 nm": 51}, "permittivity_at_633_nm": {"ε1": -1.8, "ε2": 13}, "dip_in_reflectance": {"wavelength_nm": 430, "reflectance_percent": 39}, "interband_ε2": {"0.5 eV": 58, "0.75 eV": 46, "1 eV": 33, "1.25 eV": 22, "1.5 eV": 20, "2 eV": 12, "3 eV": 11, "5 eV": 6.5}, "plasmonic_quality_−ε1/ε2_at_633_nm": 0.14, "colour_CIELAB": {"L*": 73, "a*": 3, "b*": 5, "C*": 6}, "sunlight_absorbed_by_an_opaque_piece_percent": 46, "daylight_through_a_10_nm_film_percent": 37, "width_of_hyperbolic_range_eV": 0.0, "absorption_of_a_small_sphere_in_water_um2_per_um3": {"400 to 700 nm": 20, "700 to 1350 nm": 6.5}, "mean_interband_ε2_from_800_to_2500_nm": 34}, "ground_state": {"method": "r²SCAN", "program": "dft", "energy_above_hull_meV_per_atom": 40, "magnetic_order": "ferromagnetic"}, "notes_on_the_results": {"notes": ["The free electrons' plasma energy is 2.68 eV (1.7 across c and 3.9 along c). The plasmon is given for light polarised along c, where the crystal conducts best. That polarisation's ε₁ first rises through zero at 2.83 eV, but with an ε₂ of 8.3 that is too damped to count as a plasmon. The lowest zero that is sharp, or has little loss, is the plasmon at 13.36 eV.", "Up to 8 eV, the mean ε₂ of the transitions between bands has a local peak of 8.3 at 6.0 eV. For light polarised along c, the ε₂ of the transitions between bands is already over 1 at 0.3 eV, the lowest energy that is looked at, so no onset is given. A clear window, in which it stays under 1 just above the plasmon, is looked for only where the plasmon lies under 5 eV.", "At 633 nm, by axis, ε is 0.21 + 14i across c and −5.8 + 12i along c. Depending on the polarisation, it reflects 47% across c and 57% along c, a contrast of 10 points.", "The absorption of a small sphere of it in water has no strong, clear peak between 0.5 and 5 eV, but rises to 71 μm² per μm³ by 5 eV. The sphere's plasmon needs ε₁ near −3.5 and a small ε₂.", "From 1.88 eV to 2.82 eV, ε₁ is negative for one polarisation and positive for another, and that is the widest of several such stretches. But to count as hyperbolic it has to be larger in size than ε₂ in both, and no such range is 0.05 eV wide. Within that stretch it comes nearest at 2.38 eV, where ε is 2.1 + 11i across c and −1.7 + 8.9i along c."]}, "run_times": {"this_property": ["r²SCAN single point with independent-particle optics (9 atoms, 504 k-points, 139 bands, k·p interpolation between the k-points, spin-polarised): 4.0 min on 4 vCPUs (AMD EPYC)."]}}